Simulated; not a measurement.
{"molecule": "Ta(NH2)4", "what": "The cross section and rate for the ionisation of tetraamidotantalum by electrons, with its polarisability, in the gas", "formula": "H8N4Ta", "ligands": {"NH2": "amido"}, "about": "Each species is calculated as one molecule in vacuum, in its lowest form found. Molecules are chosen to fill series, and some have never been made.", "series": ["The ions of M(NH2)4, in the gas", "The ions of TaX4, in the gas", "The ions of TaF₄₋ₙ(NH2)ₙ, in the gas", "The ions of TaCl₄₋ₙ(NH2)ₙ, in the gas", "The ions of Ta(NH2)ₙ, in the gas"], "method": {"structure": "The lowest form found of the neutral, a doublet, from starts that the learned potential OrbMol-v2 proposed. It was relaxed in ωB97X-D3(BJ), in PySCF.", "cross_section": "The binary-encounter-Bethe (BEB) model of Kim and Rudd (Phys. Rev. A 50, 3954), a formula with no fitted constant, on the binding and kinetic energies of Hartree–Fock orbitals from PySCF 2.15.1. Those are in def2-TZVP. The level with the largest share (100%) of the orbital that ωB97X-D3(BJ)'s ion lacks is moved to ωB97M-V's vertical ionisation energy, as is any that lies above that, and the others keep Hartree–Fock's energies, which are often too deep. The rates depend strongly on those levels, so they're rougher than the peak. It's the total over all the ions that a collision gives, but leaves out excitation followed by autoionisation. Orbitals of like energies are listed together. Atoms beyond Ne have that basis uncontracted, and SBKJC core potentials, after Huo and Kim (Chem. Phys. Lett. 319, 576). Ionisation from those cores is left out.", "on_G₀W₀'s_levels": "The same sum, on ωB97X-D3(BJ)'s orbitals in that basis, with their binding energies from PySCF's G₀W₀ (density-fitted, by analytic continuation), and with no level moved. Each estimates a band of the photoelectron spectrum, without spin–orbit coupling, though beyond about 20 eV a real band often breaks up into satellites. Levels that DFT puts deeper than 40 eV only keep DFT's energies, and are marked so. A level's make-up is Löwdin's, in the free atoms' orbitals. Each spin has levels of its own, which only roughly stand for the ion's multiplets.", "dipole_and_polarisability": "ωB97M-V without its VV10 term, in PySCF, with all electrons in x2c-TZVPPall and diffuse functions. The polarisability is the electronic part alone, from the dipole in small static fields."}, "checks_against_measurements": ["On 1 measured peak cross section of a transition metal's compound, BEB on Hartree–Fock's levels is off by 0.30 Å² (2.0%), but that is too few to judge. BEB on G₀W₀'s levels is off by 9.7%.", "The rates, and the cross sections away from the peak, aren't checked.", "On 23 measured first photoelectron bands of transition metals' compounds (mostly closed shells), G₀W₀ is off by a mean of 0.25 eV (2.6%) and at most 0.7 eV, which passes the limit of 5% that was set beforehand. Their deeper levels aren't checked.", "On 16 measured polarisabilities (of hydrides, halides, three metallocenes and OsO4), ωB97M-V is off by a mean of 0.31 Å³ (3.6%), which passes the limit of 6% that was set beforehand, as do its trends. It had no case like this one, so this counts as unchecked."], "vertical_ionisation_energy_eV": {"ωB97M-V": 5.7, "PBE0-D3(BJ)": 5.65, "r²SCAN-D4": 5.51, "B2GP-PLYP-D3(BJ)": 5.55, "CCSD(T)": 5.63}, "Hartree–Fock_orbitals_[binding_eV,kinetic_eV,electrons]": [[7.3, 44.2, 1, "moved to the ionisation energy"], [10.0, 39.6, 2], [10.2, 40.4, 2], [10.6, 37.2, 2], [11.4, 35.7, 2], [14.1, 44.2, 4], [14.4, 43.0, 2], [15.0, 38.2, 2], [16.8, 35.2, 4], [17.0, 34.4, 3], [17.5, 33.3, 1], [29.4, 50.2, 8], [47.5, 46.2, 2], [48.7, 46.2, 2], [49.7, 45.6, 2], [87.3, 35.9, 2], [422.1, 601.9, 8]], "BEB_cross_section_Å²": {"8 eV": 0.453, "10 eV": 0.793, "12 eV": 1.69, "15 eV": 3.34, "20 eV": 6.62, "30 eV": 11.1, "50 eV": 14.9, "70 eV": 15.7, "100 eV": 15.4, "200 eV": 12.3, "500 eV": 7.31, "1000 eV": 4.44}, "its_peak": {"eV": 75, "Å²": 15.8}, "BEB_rate_coefficient_for_Maxwellian_electrons_m³_per_s": {"kT = 2 eV": {"value": 1.3e-15, "with_the_methods'_highest_and_lowest_ionisation_energies": [1.3e-15, 1.4e-15]}, "kT = 3 eV": {"value": 6e-15, "with_the_methods'_highest_and_lowest_ionisation_energies": [6e-15, 6.4e-15]}, "kT = 5 eV": {"value": 2.8e-14, "with_the_methods'_highest_and_lowest_ionisation_energies": [2.8e-14, 2.9e-14]}, "kT = 10 eV": {"value": 1.2e-13, "with_the_methods'_highest_and_lowest_ionisation_energies": [1.2e-13, 1.2e-13]}}, "on_G₀W₀'s_levels": {"G₀W₀_levels_[binding_eV,kinetic_eV,electrons,make-up]": [[5.4, 42.3, 1, "84% Ta 5d"], [9.1, 41.4, 4, "94% N 2p"], [9.6, 38.0, 2, "94% N 2p"], [10.3, 36.4, 2, "74% N 2p, 25% Ta 5d"], [12.6, 45.4, 4, "69% N 2p"], [12.9, 44.2, 2, "66% N 2p, 20% Ta 5d"], [13.6, 38.5, 2, "74% N 2p"], [15.7, 35.9, 5, "64% N 2p, 32% H 1s"], [15.9, 34.7, 3, "63% N 2p, 30% H 1s"], [25.4, 51.0, 8, "61% N 2s, 30% H 1s"], [43.4, 46.1, 3, "96% Ta 5p", "DFT's"], [44.1, 45.9, 3, "96% Ta 5p", "DFT's"], [78.1, 36.4, 2, "96% Ta 5s", "DFT's"], [391.0, 601.4, 8, "100% N 1s", "DFT's"]], "BEB_cross_section_Å²": {"8 eV": 0.607, "10 eV": 1.3, "12 eV": 2.63, "15 eV": 4.92, "20 eV": 8.85, "30 eV": 13.9, "50 eV": 17.8, "70 eV": 18.5, "100 eV": 17.9, "200 eV": 14.1, "500 eV": 8.27, "1000 eV": 5.01}, "its_peak": {"eV": 70, "Å²": 18.5}, "BEB_rate_coefficient_for_Maxwellian_electrons_m³_per_s": {"kT = 2 eV": 1.9e-15, "kT = 3 eV": 8.7e-15, "kT = 5 eV": 3.8e-14, "kT = 10 eV": 1.5e-13}, "agreement": "Its first level, at 5.37 eV, is 6% below ωB97M-V's vertical ionisation energy without its spin–orbit shift. Its peak is 17% above that on Hartree–Fock's levels, and its rate at kT = 3 eV is 45% above theirs."}, "in_ωB97M-V": {"dipole_moment_D": 0.0, "mean_polarisability_Å³": 12.5}, "atoms_in_ωB97X-D3(BJ)_Å": "Ta 0.000 0.000 0.000; N -1.775 -0.824 0.413; H -2.350 -1.332 -0.247; H -2.121 -0.998 1.349; N 1.527 -1.289 0.065; H 2.004 -1.587 0.908; H 1.785 -1.911 -0.692; N -0.050 0.707 -1.870; H 0.770 0.906 -2.430; H -0.856 1.133 -2.310; N 0.295 1.405 1.392; H 1.195 1.791 1.649; H -0.434 1.997 1.773", "run_times": ["ωB97X-D3(BJ) relaxations of a neutral species, with its vibrations, and its single points in four functionals and with spin–orbit coupling, and its ions at that structure, its Hartree–Fock orbitals and its dipole in small fields, in PySCF (13 atoms): 841 s on 8 vCPUs (AMD EPYC).", "ωB97X-D3(BJ) single points of a neutral and its cation, with the neutral's Hartree–Fock orbitals and G0W0 levels, in PySCF (13 atoms): 50 s on 4 vCPUs (AMD EPYC)."]}